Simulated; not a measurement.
{"formula": "LiBaNpF8", "space_group": "P1", "property": "electric field gradients and quadrupole couplings", "method": {"name": "r²SCAN+U (U = 1 eV on Np)", "program": "dft", "known_error": "In our tests on 74 crystals, none a known magnet or with a U, 83 quadrupole couplings lay typically 10% from the measured ones, but small ones can be far off, and in four salts with nearly degenerate d orbitals Fe's Mössbauer splittings were mostly 1.6 to 3 times too large."}, "notes": ["The gradients are for atoms at rest. Vzz is the tensor's principal value of largest size. A coupling is the size of eQVzz/h, for the isotope's tabulated quadrupole moment Q (Stone, IAEA, INDC(NDS)-0833, 2021). A site's number counts its element's sites in the structure's order.", "Spin–orbit coupling is left out, which can move the gradients at and beside Np. In our tests it moved some heavy elements' by next to nothing, and Bi's in Bi₂Se₃ by over half.", "The gradients are those of the magnetic state, whose order, uneven filling of the orbitals or slight distortion can give a site a gradient or an asymmetry that the structure's symmetry forbids. Where it makes a site's atoms differ, the largest is given. An NQR line leaves out the hyperfine field of that order, which would split it.", "The remaining notes are on the crystal's structure and ground state.", "The ground state's moments on neptunium are the spins alone, without the orbital moments that spin–orbit coupling brings. The real moments on neptunium, and their order, may be quite different, or they may vanish.", "With spin–orbit coupling a gap in r²SCAN+U is usually too narrow, so it needn't be nearer the real one than the gap without.", "r²SCAN+U can choose the wrong magnetic order, or give one to a crystal that really has none."], "caution": "Some of these results are doubtful; see the notes after them.", "values": {"sites": {"Li": {"Vzz_1e21_V_per_m2": 0.097, "asymmetry": 0.69, "Vzz_axis": "at 28° to its shortest bond (to F)", "isotope": "7Li", "quadrupole_coupling_size_MHz": 0.094, "highest_NQR_line_MHz": 0.05}, "Ba": {"Vzz_1e21_V_per_m2": -7.26, "asymmetry": 0.09, "isotope": "137Ba", "quadrupole_coupling_size_MHz": 41.4, "highest_NQR_line_MHz": 20.8}, "Np": {"Vzz_1e21_V_per_m2": null}, "F1": {"Vzz_1e21_V_per_m2": 5.08, "asymmetry": 0.8}, "F2": {"Vzz_1e21_V_per_m2": 4.63, "asymmetry": 0.32}, "F3": {"Vzz_1e21_V_per_m2": 5.93, "asymmetry": 0.57}, "F4": {"Vzz_1e21_V_per_m2": 4.86, "asymmetry": 0.43}, "F5": {"Vzz_1e21_V_per_m2": 6.41, "asymmetry": 0.22}, "F6": {"Vzz_1e21_V_per_m2": 5.23, "asymmetry": 0.24}, "F7": {"Vzz_1e21_V_per_m2": 5.4, "asymmetry": 0.7}, "F8": {"Vzz_1e21_V_per_m2": 6.32, "asymmetry": 0.33}}}, "structure": {"cell": {"a": 5.268, "b": 5.589, "c": 6.524, "alpha": 107.86, "beta": 100.02, "gamma": 102.72}, "sites": [["Li", "1a", 0, 0, 0], ["Ba", "1a", 0.7362, 0.2845, 0.4677], ["Np", "1a", 0.3353, 0.5669, 0.0389], ["F", "1a", 0.0013, 0.204, 0.8177], ["F", "1a", 0.0549, 0.6889, 0.8245], ["F", "1a", 0.1074, 0.3825, 0.2285], ["F", "1a", 0.2453, 0.925, 0.2289], ["F", "1a", 0.4165, 0.4456, 0.7104], ["F", "1a", 0.5323, 0.2863, 0.0448], ["F", "1a", 0.611, 0.7124, 0.3782], ["F", "1a", 0.6785, 0.87, 0.0601]], "relaxed_in": "r²SCAN+U (U = 1 eV on Np)", "starting_structure": "a calculated one, made by putting other elements into a structure from the Materials Project or the Crystallography Open Database and relaxing it with the learned potential PET-OMat"}, "ground_state": {"method": "r²SCAN+U", "program": "dft", "energy_above_hull_meV_per_atom": 9, "magnetic_order": "ferromagnetic", "kind_of_order_is_decided_in_this_method": false}, "notes_on_the_results": {"notes": ["In 10²¹ V/m², Vzz comes out as +43.9 (asymmetry 0.95) at Np. That isn't given as a value, since the f shell may be partly filled, and this calculation can't be relied on for which of its orbitals are filled.", "Where the asymmetry is near 1, Vzz's sign and axis say little.", "The remaining notes are on the crystal's structure and ground state.", "The crystal's relaxation moved far from the starting structure.", "The crystal's relaxation began in space group I-4 with 11 atoms in the primitive cell, and didn't keep that symmetry.", "The magnetic order is undecided, since the lowest states are too close to rank with confidence.", "The electrons with a U may settle in several states, and this is the lowest that a search found in this cell. An order of f orbitals can distort a crystal far more here than it really does."]}, "run_times": {"this_property": ["r²SCAN+U single point with electric field gradients (11 atoms, 294 k-points, spin-polarised): 75 s on 16 vCPUs (Intel Xeon)."]}}